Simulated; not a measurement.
{"material": "amorphous SiO₂/largely crystalline HfO₂ with an oxide layer of 50% Al and 50% Ta, at 10.9×10¹⁴ cations/cm²", "family": "thinner and thicker dipole layers between amorphous silica and largely crystalline hafnia", "design": {"dopant": "Ta", "codopant": "Al", "share": 50, "cations": 12}, "added_cations_1e14_per_cm2": {"Al": 5.44, "Ta": 5.44}, "method": "Learned potentials made this structure. NEP89 quenched the two films, and PET-MAD relaxed them, and then, with every mass set to 25 u, melted the middle of the stack at 5000 K, held it at 3200 K for 4.5 ps, cooled it to 1400 K in 9 ps and then to 100 K, and relaxed it. r²SCAN at 500 eV (PAW, Γ point, dipole correction) then relaxed it for up to 12 steps, towards 0.12 eV/Å. Atoms tagged 0 stayed where the potentials put them, and those tagged 2 moved as one body. The undoped stacks' and crystalline oxides' values were calculated beforehand in the DFT code, with the same PAW files. A threshold shift is the vacuum step of a blank, which is the same stack with a layer of HfO₂, less this stack's. The blank's layer has as many cations as this one. What HSE06 adds to the blank is taken from a blank with eight. No cell was tested for whether bonds still join the silica to the hafnia.", "check_against_measurements": "At this dose the method failed its check. With La, Al and Y, mean shifts from the blank were 0.37 V off, where predicting no shift gives 0.29, though the three came out in the measured order. From the stack with no layer, which wasn't the check's zero, they were 0.20 V off. The measured values were interpolated or scaled from other doses, and the other elements and quantities are unchecked at this one. Measured with Al alone, in other stacks: +40 mV for each 10¹⁴/cm² (Suarez-Segovia et al., IEEE Electron Device Letters), and +0.12 V for 0.56 nm of its oxide (Zheng et al., IEEE Transactions on Electron Devices, 2022). Measured with Ta alone, in other stacks: about +0.1 V from a cap of unknown dose (Sato et al., VLSI Symposium 2008).", "limits": "There is no silicon channel, gate metal or fixed charge, and the layer was put at the interface by hand. The potentials have no explicit long-range electrostatics. PET-MAD's energies favour large dipoles more than r²SCAN's do, so it probably exaggerates differences between layers. The slab's free faces can set its gap. The melt's height is fixed by an assumed volume for each oxide, which the added thickness mostly repeats.", "note": "This is one small glass. Its step scatters from glass to glass by 0.6 to 1.2 V, depending on the layer, so only the mean of many is a prediction. A state's shares are as the DFT code divides it among the atoms, and another division would give other shares.", "zero_of_the_shifts": "The blank only adds HfO₂ to HfO₂, which should shift nothing, yet its vacuum step lies 0.41 ± 0.05 V from that of the stack with no layer, for an unknown cause. So the zero of these shifts is unsure by about that much, and those from the blank were mostly more negative than the measured ones.", "threshold_shift_of_all_cells_V": {"mean": 0.024, "standard_error": 0.073, "cells": 128, "mean_from_the_stack_with_no_layer": 0.434}, "r2SCAN": {"vacuum_step_hafnia_less_silica_eV": -1.683, "slab_gap_eV": 3.327, "highest_filled_state_shares": {"Si": 0.0, "O": 0.95, "Hf": 0.0, "Ta": 0.0, "Al": 0.04}, "lowest_empty_state_shares": {"Si": 0.0, "O": 0.35, "Hf": 0.16, "Ta": 0.48, "Al": 0.0}, "threshold_shift_V": 0.1, "largest_force_left_eV_per_angstrom": 0.099, "dopants": {"Al": {"effective_coordination_number": 4.06, "oxygen_bond_angstrom": 1.803, "share_of_its_oxygens_on_Si": 0.05, "share_of_its_oxygens_on_Hf": 0.58}, "Ta": {"effective_coordination_number": 4.91, "oxygen_bond_angstrom": 1.925, "share_of_its_oxygens_on_Si": 0.17, "share_of_its_oxygens_on_Hf": 0.63}}, "Si_O_Si_bridges": 45, "oxygens_on_one_Si": 6, "O_O_bonds": 0}, "structure_from_the_learned_potentials": {"cell_angstrom": [10.5, 10.5, 30.0], "elements": "Si Si O O O O O Si O O Si O O O Si O O O Si O O Si Si O O O O Si O O O O Si O Si O Si O Si O O O O O Si O Si Si Si O O Si Si O O O O O O Si O O O O O Si O Si Si O Si O O O O Hf O Hf Hf Hf O O O O O O Hf Hf Hf O O O Hf Hf Hf O O O O O Hf O O O O Hf Hf O O Hf O Hf O O O Hf Hf O O O Hf Hf O O Hf O Hf Hf O Hf O Hf O O O O O O O O O O O O Ta Ta O O Ta O O O O O O Al O O O O O Al O O O Al Al O O Ta Al O O O O Al O Ta O Ta", "tags": "000111010100000011001001000110110001111011011111100000000101101100010110222122122112112112122112112122221111222212121212121111222122111111112222111111111111111111111111111111111111", "positions_angstrom": [[7.484, 8.54, 5.991], [7.099, 0.85, 5.98], [1.597, 6.34, 5.649], [3.384, 10.381, 14.831], [7.624, 6.867, 13.672], [8.958, 8.578, 11.514], [4.735, 9.194, 8.658], [1.794, 9.476, 11.279], [6.748, 2.186, 5.113], [8.292, 0.491, 11.185], [2.865, 2.581, 6.116], [6.34, 3.605, 7.224], [8.898, 7.745, 6.038], [1.711, 3.65, 5.679], [1.023, 4.974, 6.29], [5.766, 0.5, 6.879], [3.284, 6.248, 11.662], [5.288, 4.536, 11.842], [5.43, 6.338, 5.754], [4.28, 2.982, 5.476], [6.623, 2.517, 10.676], [6.027, 9.98, 8.13], [9.657, 0.68, 7.81], [9.738, 2.655, 11.256], [5.428, 6.012, 7.37], [2.886, 7.628, 7.606], [1.308, 4.886, 7.892], [3.752, 4.721, 11.387], [1.21, 6.454, 10.165], [9.919, 5.189, 6.098], [6.699, 0.366, 9.238], [10.009, 3.572, 13.624], [6.574, 5.019, 8.006], [10.076, 2.051, 8.604], [5.82, 3.424, 5.683], [1.509, 2.852, 9.956], [6.826, 0.92, 10.718], [2.703, 3.854, 12.303], [1.699, 6.674, 11.683], [6.456, 7.503, 5.325], [3.8, 1.658, 10.155], [9.97, 4.582, 9.558], [7.07, 8.876, 7.539], [1.556, 8.181, 12.212], [6.611, 4.092, 11.016], [6.587, 4.882, 9.606], [8.86, 3.158, 12.539], [4.098, 0.945, 11.586], [9.373, 9.882, 10.653], [3.097, 2.569, 7.715], [2.08, 8.963, 5.519], [1.762, 10.338, 6.35], [2.645, 7.499, 6.001], [8.332, 1.097, 6.999], [2.472, 10.2, 7.794], [7.482, 9.965, 5.179], [10.321, 6.966, 8.049], [2.465, 8.843, 9.952], [4.007, 6.961, 5.312], [0.447, 5.755, 8.968], [2.903, 10.432, 11.936], [2.395, 1.121, 5.595], [9.42, 10.037, 8.992], [3.648, 4.232, 9.831], [0.201, 0.15, 6.679], [9.241, 6.435, 6.928], [7.943, 5.784, 7.619], [10.412, 3.026, 9.834], [3.154, 8.936, 8.527], [0.422, 10.282, 11.051], [2.99, 2.818, 9.325], [5.884, 4.93, 5.027], [5.614, 4.224, 22.957], [5.616, 7.725, 22.95], [8.141, 0.731, 23.151], [0.356, 7.842, 20.845], [8.139, 7.729, 23.148], [4.357, 0.724, 24.534], [5.831, 0.685, 20.697], [9.607, 4.227, 24.546], [2.887, 7.721, 23.141], [5.186, 10.225, 18.547], [7.894, 4.359, 11.982], [0.367, 0.737, 22.953], [4.977, 2.115, 19.527], [9.069, 4.8, 20.574], [4.359, 4.222, 24.539], [8.084, 3.386, 19.491], [6.319, 8.746, 17.24], [5.647, 2.476, 24.914], [1.671, 9.47, 21.219], [0.363, 4.225, 22.963], [9.607, 7.728, 24.535], [3.475, 6.266, 15.777], [0.367, 4.129, 20.842], [3.208, 2.47, 24.969], [9.989, 10.476, 18.898], [1.397, 6.039, 21.299], [0.399, 9.479, 24.897], [6.776, 2.582, 21.296], [1.776, 9.475, 23.43], [0.365, 7.723, 22.952], [2.891, 0.728, 23.143], [3.208, 9.472, 24.955], [2.766, 9.741, 17.529], [3.052, 9.408, 19.548], [5.394, 4.139, 20.792], [6.269, 5.978, 21.338], [8.458, 5.983, 24.967], [9.611, 0.728, 24.537], [5.618, 0.735, 22.955], [1.772, 2.475, 23.443], [9.057, 4.397, 17.94], [5.647, 9.476, 24.901], [1.512, 2.471, 21.371], [7.023, 5.977, 23.439], [0.4, 0.787, 20.721], [8.139, 4.228, 23.16], [1.967, 0.764, 19.341], [3.209, 5.977, 24.965], [5.674, 7.815, 20.829], [7.026, 9.479, 23.438], [7.339, 2.412, 17.682], [3.295, 5.679, 17.618], [1.597, 0.957, 17.397], [2.089, 5.063, 15.0], [4.356, 7.722, 24.529], [1.771, 5.972, 23.442], [8.46, 9.478, 24.966], [5.462, 1.508, 17.579], [0.398, 5.979, 24.913], [7.023, 2.478, 23.445], [4.447, 9.658, 20.975], [3.441, 1.816, 16.813], [6.991, 9.36, 21.307], [6.169, 10.494, 16.204], [6.446, 4.464, 19.258], [8.228, 9.515, 17.53], [9.618, 9.514, 21.114], [7.546, 0.607, 19.656], [8.46, 2.477, 24.973], [5.647, 5.976, 24.906], [0.399, 2.474, 24.916], [2.888, 4.224, 23.157], [3.694, 1.672, 14.739], [1.349, 4.114, 13.614], [0.852, 5.705, 12.646], [5.168, 5.553, 14.966], [7.144, 0.896, 14.608], [4.58, 8.041, 16.28], [7.985, 4.243, 15.476], [7.115, 7.017, 16.485], [10.341, 6.906, 16.868], [7.839, 2.099, 13.269], [0.886, 5.162, 19.02], [8.572, 8.37, 13.268], [1.685, 7.81, 19.294], [9.44, 7.428, 19.474], [4.214, 1.861, 12.923], [6.819, 8.156, 19.146], [4.054, 7.446, 19.67], [3.208, 9.094, 15.989], [7.466, 9.783, 13.827], [3.531, 4.738, 20.304], [5.542, 2.098, 15.239], [0.298, 8.186, 15.788], [9.88, 6.007, 18.241], [9.859, 8.392, 14.384], [0.422, 9.998, 16.428], [7.046, 5.834, 15.082], [9.443, 0.286, 17.088], [8.561, 1.24, 15.737], [2.113, 7.829, 15.497], [1.995, 2.451, 14.527], [9.771, 2.382, 20.254], [8.734, 3.095, 16.682], [5.58, 0.269, 11.545], [2.63, 6.023, 19.318], [10.306, 2.0, 17.193], [8.406, 9.402, 19.584]]}, "structure_after_r2SCAN": {"cell_angstrom": [10.5, 10.5, 30.0], "elements": "Si Si O O O O O Si O O Si O O O Si O O O Si O O Si Si O O O O Si O O O O Si O Si O Si O Si O O O O O Si O Si Si Si O O Si Si O O O O O O Si O O O O O Si O Si Si O Si O O O O Hf O Hf Hf Hf O O O O O O Hf Hf Hf O O O Hf Hf Hf O O O O O Hf O O O O Hf Hf O O Hf O Hf O O O Hf Hf O O O Hf Hf O O Hf O Hf Hf O Hf O Hf O O O O O O O O O O O O Ta Ta O O Ta O O O O O O Al O O O O O Al O O O Al Al O O Ta Al O O O O Al O Ta O Ta", "tags": "000111010100000011001001000110110001111011011111100000000101101100010110222122122112112112122112112122221111222212121212121111222122111111112222111111111111111111111111111111111111", "positions_angstrom": [[7.484, 8.54, 5.991], [7.099, 0.85, 5.98], [1.597, 6.34, 5.649], [3.732, 10.574, 14.759], [7.843, 7.001, 13.637], [9.109, 8.607, 11.491], [4.735, 9.194, 8.658], [1.878, 9.525, 11.293], [6.748, 2.186, 5.113], [8.377, 0.512, 11.145], [2.865, 2.581, 6.116], [6.34, 3.605, 7.224], [8.898, 7.745, 6.038], [1.711, 3.65, 5.679], [1.023, 4.974, 6.29], [5.766, 0.5, 6.879], [3.387, 6.291, 11.555], [5.396, 4.577, 11.841], [5.43, 6.338, 5.754], [4.28, 2.982, 5.476], [6.714, 2.532, 10.697], [6.027, 9.98, 8.13], [9.657, 0.68, 7.81], [9.852, 2.664, 11.25], [5.428, 6.012, 7.37], [2.886, 7.628, 7.606], [1.308, 4.886, 7.892], [3.868, 4.757, 11.348], [1.24, 6.481, 10.15], [9.919, 5.189, 6.098], [6.724, 0.371, 9.225], [10.187, 3.639, 13.602], [6.574, 5.019, 8.006], [10.076, 2.051, 8.604], [5.82, 3.424, 5.683], [1.575, 2.861, 9.932], [6.905, 0.932, 10.699], [2.829, 3.917, 12.303], [1.804, 6.719, 11.638], [6.456, 7.503, 5.325], [3.874, 1.632, 10.105], [10.009, 4.582, 9.565], [7.07, 8.876, 7.539], [1.663, 8.214, 12.206], [6.719, 4.113, 11.019], [6.632, 4.875, 9.599], [9.024, 3.249, 12.517], [4.198, 0.964, 11.549], [9.476, 9.916, 10.634], [3.097, 2.569, 7.715], [2.08, 8.963, 5.519], [1.762, 10.338, 6.35], [2.645, 7.499, 6.001], [8.332, 1.097, 6.999], [2.472, 10.2, 7.794], [7.482, 9.965, 5.179], [10.321, 6.966, 8.049], [2.507, 8.858, 9.966], [4.007, 6.961, 5.312], [0.462, 5.767, 8.969], [3.0, 10.473, 11.946], [2.395, 1.121, 5.595], [9.476, 10.029, 8.98], [3.746, 4.213, 9.815], [0.201, 0.15, 6.679], [9.241, 6.435, 6.928], [7.943, 5.784, 7.619], [10.48, 3.031, 9.811], [3.154, 8.936, 8.527], [0.519, 10.344, 11.033], [3.058, 2.813, 9.315], [5.884, 4.93, 5.027], [5.865, 4.601, 22.871], [5.868, 8.102, 22.864], [8.393, 1.108, 23.065], [0.629, 8.218, 20.757], [8.39, 8.106, 23.062], [4.609, 1.101, 24.448], [6.087, 1.037, 20.627], [9.858, 4.604, 24.46], [3.139, 8.098, 23.055], [5.407, 10.48, 18.483], [8.03, 4.422, 11.939], [0.618, 1.114, 22.867], [5.25, 2.413, 19.405], [9.317, 5.139, 20.411], [4.61, 4.599, 24.454], [8.336, 3.665, 19.367], [6.585, 8.941, 17.197], [5.899, 2.853, 24.828], [1.939, 9.854, 21.127], [0.614, 4.602, 22.877], [9.859, 8.104, 24.449], [3.69, 6.476, 15.716], [0.597, 4.474, 20.762], [3.459, 2.847, 24.883], [10.219, 10.805, 18.819], [1.663, 6.405, 21.214], [0.65, 9.856, 24.811], [7.024, 2.945, 21.205], [2.027, 9.852, 23.344], [0.617, 8.1, 22.866], [3.143, 1.104, 23.058], [3.46, 9.849, 24.869], [3.031, 10.027, 17.413], [3.33, 9.765, 19.438], [5.69, 4.53, 20.705], [6.54, 6.348, 21.249], [8.709, 6.359, 24.882], [9.862, 1.105, 24.451], [5.87, 1.112, 22.869], [2.023, 2.852, 23.357], [9.348, 4.657, 17.832], [5.898, 9.852, 24.816], [1.778, 2.825, 21.268], [7.275, 6.354, 23.353], [0.68, 1.14, 20.613], [8.39, 4.605, 23.074], [2.202, 1.098, 19.178], [3.46, 6.354, 24.879], [5.913, 8.181, 20.752], [7.277, 9.856, 23.352], [7.618, 2.686, 17.571], [3.516, 5.95, 17.568], [1.879, 1.249, 17.217], [2.322, 5.238, 14.957], [4.608, 8.099, 24.443], [2.022, 6.349, 23.356], [8.712, 9.855, 24.88], [5.73, 1.749, 17.504], [0.649, 6.356, 24.828], [7.275, 2.855, 23.359], [4.696, 10.013, 20.909], [3.769, 2.064, 16.731], [7.247, 9.718, 21.224], [6.417, 10.687, 16.168], [6.725, 4.789, 19.152], [8.488, 9.762, 17.478], [9.88, 9.878, 21.039], [7.776, 0.946, 19.553], [8.711, 2.854, 24.887], [5.898, 6.353, 24.82], [0.651, 2.851, 24.83], [3.139, 4.6, 23.071], [3.983, 1.869, 14.656], [1.524, 4.211, 13.638], [0.997, 5.763, 12.648], [5.401, 5.722, 14.98], [7.396, 0.996, 14.579], [4.843, 8.236, 16.247], [8.254, 4.449, 15.392], [7.392, 7.22, 16.462], [10.615, 7.193, 16.847], [8.017, 2.188, 13.221], [1.15, 5.48, 18.96], [8.794, 8.484, 13.25], [1.96, 8.162, 19.217], [9.708, 7.764, 19.425], [4.349, 1.982, 12.803], [7.086, 8.448, 19.106], [4.324, 7.793, 19.57], [3.501, 9.306, 15.921], [7.697, 9.876, 13.801], [3.825, 5.104, 20.251], [5.822, 2.28, 15.119], [0.566, 8.427, 15.724], [10.127, 6.284, 18.2], [10.104, 8.568, 14.33], [0.689, 10.236, 16.34], [7.276, 6.017, 15.071], [9.719, 0.514, 17.015], [8.827, 1.392, 15.665], [2.377, 8.067, 15.424], [2.222, 2.592, 14.614], [10.004, 2.712, 20.216], [9.027, 3.335, 16.585], [5.672, 0.272, 11.54], [2.889, 6.368, 19.267], [10.574, 2.269, 17.058], [8.657, 9.732, 19.518]]}, "run_times": ["melt and quench of 2 cells with the learned potential PET-MAD, 64 runs (180 atoms): 3,320 to 6,117 s each on 4 vCPUs (AMD EPYC, Intel Xeon).", "r²SCAN relaxation, 128 runs (180 atoms): 128 to 906 s each on 16 vCPUs (AMD EPYC, Intel Xeon).", "HSE06 single point, 4 runs (180 atoms): 454 to 671 s each on 16 vCPUs (AMD EPYC)."]}